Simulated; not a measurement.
{"formula": "Sc4Ti3O12", "space_group": "P1", "property": "lattice thermal conductivity", "of": {"temperature_K": 300}, "method": {"name": "the phonons' Boltzmann equation with three-phonon, four-phonon and isotope scattering, and wave-like tunnelling between branches, on forces from r²SCAN", "program": "The DFT code, phono3py 4.13 and FourPhonon 1.3, with our own scripts for the force constants", "known_error": "In our test of r²SCAN near 300 K on 7 crystals with such strongly damped phonons, it was typically a factor of 1.4 from the measured value, and mostly too low."}, "notes": ["The crystal is taken as perfectly ordered, and any mixing of its elements on one kind of site, as in a solid solution, would usually lower the conductivity, and greatly if their masses differ widely.", "The conductivity is a mean over directions, for the perfect lattice as it is at 0 K, whether or not that survives to this temperature.", "The force constants were fitted to the forces in 296 randomly displaced supercells, with Born charges found by perturbation theory with r²SCAN.", "The strongest bonds set the cubic forces' share, which says little of a loosely held atom.", "The carriers' medians are weighted by the heat that each mode carries, and that of the free path needn't be the product of the other two. These medians follow whichever modes still carry the heat, so more scattering can raise them.", "Branches are counted from the lowest at each wavevector.", "The phonons' mesh has 343 wavevectors, and a listed mode's share of the heat is that of all its equivalent wavevectors together. The modes nearest Γ also stand for the longer waves that the mesh misses, so their shares, and those of the lowest frequencies, depend on the mesh.", "Tunnelling between branches is in the conductivity, and is left out of the shares of the heat and of the medians.", "An element's sites are numbered in the order in which the structure lists them.", "Wavevectors q are in the reciprocal axes of the conventional cell.", "The remaining notes are on the crystal's structure and ground state.", "In a wide-gap oxide of Ti, V, Nb, Ta, Mo or W, the gap in r²SCAN is typically 0 to 15% below the measured edge of absorption, by our tests."], "caution": "Some of these results are doubtful; see the notes after them.", "values": {"conductivity_W_per_m_K": 2.8, "conductivity_by_axis_W_per_m_K": {"a": 2.6, "b": 2.8, "c": 2.8}, "principal_conductivities_W_per_m_K": [2.4, 2.7, 3.1], "isotopically_pure_conductivity_W_per_m_K": 2.8, "conductivity_in_100_nm_grains_W_per_m_K": 2.4, "conductivity_by_axis_within_one_100_nm_grain_W_per_m_K": {"a": 2.3, "b": 2.4, "c": 2.4}, "frequency_below_which_heat_is_carried_in_100_nm_grains_cm-1": {"50%": 80, "90%": 340}, "percent_of_heat_by_the_lowest_three_branches_in_100_nm_grains": 68, "lattice_thermal_diffusivity_mm2_per_s": 0.96, "isochoric_heat_capacity_MJ_per_m3_K": 2.89, "heat_carriers": {"median_free_path_nm": 17, "median_speed_km_per_s": 4.4, "median_lifetime_ps": 3.9, "percent_of_heat_capacity_that_carries_half_the_heat": 0.27}, "frequency_below_which_heat_is_carried_cm-1": {"50%": 69, "90%": 289}, "percent_of_heat_by_frequency_cm-1": {"0 to 50": 25, "50 to 100": 46, "100 to 150": 8, "150 to 200": 5, "200 to 250": 4, "250 to 300": 3, "300 to 350": 2, "350 to 400": 2, "400 to 450": 2, "over 450": 3}, "percent_of_heat_by_branch": {"1": 15, "2": 46, "3": 14, "4": 3, "5": 1, "6": 1, "7 to 57": 20}, "modes_that_carry_the_most_heat": [{"branch": 2, "at": "q = (1/7, 0, 0)", "equivalent_wavevectors": 2, "frequency_cm-1": 43, "speed_km_per_s": 5.3, "lifetime_ps": 17, "percent_of_heat": 6.1}, {"branch": 2, "at": "q = (0, 0, 1/7)", "equivalent_wavevectors": 2, "frequency_cm-1": 41, "speed_km_per_s": 5.1, "lifetime_ps": 18, "percent_of_heat": 5.8}, {"branch": 2, "at": "q = (0, 1/7, 0)", "equivalent_wavevectors": 2, "frequency_cm-1": 42, "speed_km_per_s": 5.2, "lifetime_ps": 16, "percent_of_heat": 5.5}, {"branch": 3, "at": "q = (0, 1/7, 0)", "equivalent_wavevectors": 2, "frequency_cm-1": 70, "speed_km_per_s": 8.3, "lifetime_ps": 5.2, "percent_of_heat": 4.5}, {"branch": 2, "at": "q = (1/7, −1/7, 0)", "equivalent_wavevectors": 2, "frequency_cm-1": 53, "speed_km_per_s": 5.0, "lifetime_ps": 15, "percent_of_heat": 4.5}, {"branch": 2, "at": "q = (0, 1/7, −1/7)", "equivalent_wavevectors": 2, "frequency_cm-1": 53, "speed_km_per_s": 5.2, "lifetime_ps": 12, "percent_of_heat": 4.0}, {"branch": 3, "at": "q = (0, 0, 1/7)", "equivalent_wavevectors": 2, "frequency_cm-1": 67, "speed_km_per_s": 7.9, "lifetime_ps": 5.2, "percent_of_heat": 4.0}, {"branch": 2, "at": "q = (1/7, 0, −1/7)", "equivalent_wavevectors": 2, "frequency_cm-1": 54, "speed_km_per_s": 5.1, "lifetime_ps": 9.0, "percent_of_heat": 2.9}], "heat_capacity_weighted_anharmonic_linewidth_percent_of_frequency": 4.9, "cubic_forces_at_classical_thermal_displacements_percent_of_harmonic": 13, "four_phonon_percent_of_heat_carrying_phonons_scattering": 12, "tunnelling_percent_of_conductivity": 40}, "structure": {"cell": {"a": 5.9, "b": 5.964, "c": 6.047, "alpha": 99.46, "beta": 99.46, "gamma": 99.23}, "sites": [["Sc", "1a", 0, 0, 0], ["Sc", "1a", 0.0885, 0.5581, 0.2518], ["Sc", "1a", 0.5379, 0.2988, 0.193], ["Sc", "1a", 0.6964, 0.826, 0.4801], ["Ti", "1a", 0.237, 0.0824, 0.5354], ["Ti", "1a", 0.3799, 0.6953, 0.8724], ["Ti", "1a", 0.7577, 0.3969, 0.7302], ["O", "1a", 0.0671, 0.5955, 0.8984], ["O", "1a", 0.2057, 0.261, 0.2992], ["O", "1a", 0.3012, 0.7737, 0.5581], ["O", "1a", 0.3524, 0.9964, 0.9846], ["O", "1a", 0.4299, 0.3697, 0.7609], ["O", "1a", 0.4641, 0.6295, 0.1807], ["O", "1a", 0.5731, 0.126, 0.4758], ["O", "1a", 0.7016, 0.7491, 0.8108], ["O", "1a", 0.8083, 0.2817, 0.022], ["O", "1a", 0.8169, 0.5037, 0.4577], ["O", "1a", 0.9669, 0.8691, 0.286], ["O", "1a", 0.987, 0.1101, 0.6848]], "relaxed_in": "r²SCAN", "starting_structure": "a calculated one from the Alexandria database"}, "ground_state": {"method": "r²SCAN", "program": "dft", "energy_above_hull_meV_per_atom": 16, "magnetic_order": "none"}, "notes_on_the_results": {"notes": ["The direction of the lowest principal value lies 31° from a.", "The conductivity would be 10% higher without four-phonon scattering, and unchanged in the relaxation-time approximation.", "Our own correction for the longest sound waves, which phono3py's mesh samples poorly, gives 13% of the conductivity.", "The grains' walls are taken to scatter every phonon. The conductivity in grains includes 1.1 W/(m K) of tunnelling, which was calculated again with the walls' scattering added to the modes' widths. The values by axis within one grain include tunnelling.", "Tunnelling isn't calculated again for the mean values without four-phonon scattering and with one isotope of each element, but is held at 1.1 W/(m K).", "By the fitted force constants, the lowest optical mode at Γ is 109 cm⁻¹, with 52% of its kinetic energy on Ti (45% on Ti3), 33% on O (11% on O12) and 16% on Sc; and the lowest mode of the waves that double the cell, at q = (1/2, 0, 1/2), is 70 cm⁻¹, with 38% of its kinetic energy on O, 33% on Ti (21% on Ti3) and 29% on Sc (16% on Sc3). A mode can be low because its atoms are heavy, so these shares needn't show which atom is held most loosely.", "At 300 K its phonons are strongly damped. Heat then also shifts their frequencies, which is left out, and can change the value by a third or more.", "A separate calculation of its harmonic spectrum, by frozen waves, found no imaginary mode at its own wavevectors."]}, "run_times": {"this_property": ["Drawing of randomly displaced supercells: 7 s on 4 vCPUs (AMD EPYC).", "r²SCAN single point, 178 runs: from 6 s (57 atoms, 2×2×2 k-mesh) to 23 s (95 atoms, 9 k-points) on 16 vCPUs (AMD EPYC), summing to 39 min.", "r²SCAN single point, 122 runs: from 14 s (57 atoms, 4 k-points) to 31 s (76 atoms, 4 k-points) on 4 vCPUs (AMD EPYC), summing to 43 min.", "r²SCAN DFPT permittivity and Born charges with their ground state (19 atoms, 48 k-points, further k-points of its own for the field's response): 22 s on 16 vCPUs (AMD EPYC).", "phono3py and FourPhonon, phonon Boltzmann transport with three-phonon scattering and randomly sampled four-phonon processes, after a fit of force constants to given forces (19 atoms, 343 three-phonon q-points): 36 min on 32 vCPUs (AMD EPYC).", "Together these used 32 vCPU-hours."]}}